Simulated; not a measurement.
{"formula": "KLuW2O8", "space_group": "C2/c", "property": "the optical frequencies, with the atoms that move in each", "method": {"name": "lattice dynamics at Γ, starting from the crystal as relaxed in r²SCAN+D3", "program": "our DFT code", "run_in": "r²SCAN+D3", "as_run": ["Our DFT code calculated the vibrations at Γ by perturbation theory in r²SCAN+D3, for the relaxed crystal."], "in_general": "The harmonic frequencies at the zone centre of the primitive cell are calculated in the ground state's own method and magnetic order, for a metal or an insulator. They leave out the longitudinal shift, anharmonicity and the rest of the zone, so they can't show that a crystal is stable. Against 15 or more crystals' measurements, r²SCAN's and HSE06's highest frequency was typically 2 or 3% off, more if soft. Our DFT code gives the force constants, or VASP the forces on displaced atoms, from which our own scripts take them. The scripts impose the crystal's symmetry and the acoustic sum rule, and find the modes."}, "notes": ["Our DFT code calculated the vibrations at Γ by perturbation theory in r²SCAN+D3, for the relaxed crystal."], "values": {"lowest_optical_vibration_at_Γ_in_cm⁻¹": 65, "highest_vibration_at_Γ_without_the_longitudinal_shift_in_cm⁻¹": 944}, "structure": {"cell": {"a": 10.569, "b": 10.206, "c": 7.459, "beta": 130.73}, "sites": [["K", "4e", 0, 0.2008, 0.25], ["Lu", "4e", 0, 0.7726, 0.25], ["W", "8f", 0.1982, 0.4997, 0.2356], ["O", "8f", 0.0227, 0.3901, 0.9683], ["O", "8f", 0.1237, 0.0836, 0.6875], ["O", "8f", 0.1923, 0.4233, 0.4456], ["O", "8f", 0.2218, 0.1588, 0.1217]], "relaxed_in": "r²SCAN+D3", "starting_structure": "a measured one from the Crystallography Open Database"}, "notes_on_the_results": {"notes": ["Optical vibrations at Γ in cm⁻¹, each with the element that has the largest share of its kinetic energy: 65 (56% Lu), 88 (81% W), 99 (48% Lu), 101 (50% W), 105 (45% W), 111 (61% Lu), 113 (51% W), 113 (53% Lu), 117 (84% K), 122 (55% W), 132 (49% K), 132 (80% K), 146 (71% K), 149 (70% W), 160 (50% K), 160 (69% K), 163 (89% O), 173 (67% W), 179 (82% O), 182 (85% O), 190 (47% W), 199 (50% W), 206 (92% O), 223 (42% O), 228 (48% O), 238 (93% O), 238 (88% O), 264 (86% O), 265 (65% O), 286 (91% O), 286 (82% O), 291 (99% O), 302 (96% O), 303 (95% O), 305 (99% O), 319 (90% O), 329 (95% O), 347 (93% O), 353 (86% O), 353 (95% O), 372 (89% O), 375 (94% O), 382 (94% O), 400 (93% O), 410 (88% O), 422 (96% O), 431 (96% O), 439 (99% O), 443 (99% O), 456 (99% O), 466 (88% O), 529 (100% O), 533 (100% O), 608 (91% O), 625 (91% O), 683 (98% O), 688 (98% O), 728 (95% O), 751 (95% O), 765 (93% O), 775 (93% O), 781 (92% O), 783 (92% O), 813 (91% O), 842 (93% O), 887 (99% O), 917 (97% O), 931 (98% O), 944 (97% O). In a polar crystal these are the transverse frequencies.", "Each element's frequency in cm⁻¹, if one of its atoms moved in every primitive cell, all in step, with the other atoms held, as a root mean square over sites and directions: K 138, Lu 140, W 270 and O 526. The root mean square of all the frequencies at Γ, with the three acoustic ones as zero, is 447 cm⁻¹."]}, "run_times": {"this_calculation": ["Our DFT code, r²SCAN+D3 DFPT Γ-point phonons with their ground state (24 atoms, 3×3×3 k-mesh): 56 s on 16 vCPUs (Intel Xeon)."]}}